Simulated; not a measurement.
{"formula": "BiSbO4", "space_group": "C2/c", "property": "Bader charges", "method": {"name": "r²SCAN, with Bader's analysis of the density", "program": "our DFT code", "known_error": "In our tests on over 100 crystals, our DFT code's and VASP's mean charges of an element differed by 0.01 e in the median, and by about 0.3 e at most, in perchlorates, where our DFT code's match a calculation with all the electrons."}, "notes": ["A Bader charge is not an oxidation state: in a salt it's usually smaller, and in an alloy it also counts how the atoms share the space.", "Our own script averages the atoms' charges, and gives any maximum of the density on a bond between two like atoms of a non-metal or metalloid to those atoms.", "The values leave out spin–orbit coupling.", "The remaining notes are on the crystal's structure and ground state.", "With spin–orbit coupling a gap in r²SCAN is usually too narrow, so it needn't be nearer the real one than the gap without."], "structure": {"cell": {"a": 12.055, "b": 4.917, "c": 5.508, "beta": 104.95}, "sites": [["Bi", "4e", 0, 0.2379, 0.25], ["Sb", "4c", 0.25, 0.25, 0], ["O", "8f", 0.0963, 0.0921, 0.9614], ["O", "8f", 0.1879, 0.46, 0.6829]], "relaxed_in": "r²SCAN", "starting_structure": "a measured one from the Crystallography Open Database"}, "values": {"mean_charges_e": {"Bi": 2.01, "Sb": 3.11, "O": -1.28}, "mean_basin_volumes_Å3": {"Bi": 18.3, "Sb": 8.9, "O": 12.9}}, "ground_state": {"method": "r²SCAN", "program": "our DFT code", "energy_above_hull_meV_per_atom": 0, "magnetic_order": "none"}, "notes_on_the_results": {"notes": ["The remaining notes are on the crystal's structure and ground state.", "Without spin–orbit coupling, a wide gap in r²SCAN of an oxide of Bi is typically within about 10% of the measured edge of absorption."]}, "run_times": {"this_property": ["Our DFT code, r²SCAN single point with Bader charges (12 atoms, 240 k-points): 17 s on 4 vCPUs (AMD EPYC)."]}}